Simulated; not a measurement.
{"reaction": "[MoF(OH)₃(H₂O)₂] + HF ⇌ [MoF₂(OH)₂(H₂O)₂] + H₂O", "what": "Exchange of hydroxide, oxide or water for HF, to give Mo(IV) with 2 × fluoride, at a net charge of 0", "ligand": {"name": "fluoride", "as_a_neutral_molecule": "HF", "SMILES_without_its_movable_protons,_and_with_its_donors_numbered": "[F-:1]"}, "about": "An equilibrium in water at 25 °C and infinite dilution, of the sort that decides what wet etches, cleans and polishes dissolve and keep in solution. A complex here has one central atom, and is given in its lowest form found, with whatever number of bound waters that has. Ions and ligands are crossed to fill series, so many of these species would really precipitate, polymerise or react further, or form too slowly to be seen, and none of that is considered.", "series": ["Exchange of hydroxide, oxide or water for HF, to give M(IV) with 2 × fluoride, at a net charge of 0", "Exchange of hydroxide, oxide or water for L, with a charge of 0, to give Mo(IV) with 2 × L, at a net charge of 0", "Exchange of hydroxide, oxide or water for HF, to give Mo(IV) with n × fluoride, at a net charge of 0", "Exchange of hydroxide, oxide or water for HF, to give Mo(IV) with 2 × fluoride, at a net charge of q"], "method": {"solvent": "There are two models of the water, both inside a continuum. The fuller one gives each solute 12 explicit outer waters, beyond any that are bound to its centre. The other has no outer waters. The continuum has no hydrogen bonds, and hydrates small or highly charged ions too weakly, so without outer waters a reaction that neutralises charge is often too favourable by many powers of ten.", "structures": "The learned potential OrbMol-v2, with a cheap continuum and corrections from DFT, searched the number of bound waters, the donors, the protons' places, the shape and the conformation. The lowest forms were then relaxed in B3LYP-D4 by PySCF, in C-PCM water with SMD's radii, with def2-SVP on H to F, def2-TZVP on heavier atoms (less the main groups' f functions), and diffuse functions on N, chalcogens and halogens. They were ranked by their free energy in ωB97M-V, the main method, less 8 kJ/mol for each bound water, which is our estimate of its gain from outer waters. The lowest was given outer waters, as were any close second and any likely form with one or two more bound waters, which may last only among outer ones. The lowest of those was then taken, by that method and the potential's vibrations, or by DFT's own where those were in doubt. It's used in every method. The model with no outer waters uses the form from which that cluster was begun, which needn't be its own lowest. Except under its clusters, a species is described below as it is with no outer waters.", "outer_waters": "The learned potential searched about 250 arrangements of the outer waters on that form, and B3LYP-D4 relaxed the whole of the likeliest cluster in which the solute keeps its protons and ligands. Its vibrations are from one-sided differences of DFT's forces, less the potential's estimate of their anharmonic error. A solute X has the chemical potential of X(H₂O)₁₂, less that of (H₂O)₁₂ at a twelfth of the liquid's concentration. One minimum so stands for the liquid's many arrangements. Bound waters may come off as it relaxes, which leaves more than 12 outer ones, and those further ones are subtracted at water's own chemical potential. The solute's conformation isn't searched again among the waters, so it may keep an inner hydrogen bond that they would really open. A free ligand, or an ion with only water's ligands, usually has the mean of two or three independent searches. Any CCSD(T) value with outer waters is ωB97M-V's, plus what CCSD(T) changes in the reaction without them, in which each proton is for this counted as H₃O⁺ less H₂O. There is none if a species has another form among the waters.", "free_energies": "All methods share the terms for nuclear motion: a rigid rotor with B3LYP-D4's unscaled harmonic vibrations, from differences of its forces, with Grimme's free-rotor entropy for modes under about 100 cm⁻¹. Small imaginary wavenumbers, which waters' nearly free turns often give, count as real. The terms include the spin's multiplicity and the symmetry number, which for a complex and its clusters is that of its donors on the nearest ideal polyhedron, halved if it's chiral and its ligand isn't. A linear complex has the whole molecule's, if that is larger. Other forms, conformers and orbital degeneracy aren't counted. Solutes are at 1 mol/L, and water is the pure liquid.", "stand_ins": "So it searched again, with a closed-shell element standing in for the centre, for the outer waters of [MoF(OH)₃(H₂O)₂], and for the outer waters of [MoF₂(OH)₂(H₂O)₂]. DFT relaxed both results with the real element, and the second was taken if it was clearly lower or a new form.", "energies": "Final energies are single points by PySCF, in the def2-TZVPD basis with density fitting, in SMD's continuum of water at 25 °C, with SMD18's radii for Br and I and at least 2 Å for each metal. Elements past Kr have def2's scalar-relativistic core potentials, and there is no other relativity, no spin–orbit coupling and no counterpoise correction. The second continuum is C-PCM, with 1.2 times the van der Waals radii (1.32 Å for H, and at least 2.4 Å for metals) and no surface tensions. The values in a vacuum are on the same structures. There most ions with two or more negative charges don't bind their last electrons, which only the basis holds in. Open shells are unrestricted. Several fillings of the centre's open shell were tried where its levels lie close.", "water": "With outer waters, a water molecule's chemical potential is the step from (H₂O)₁₂ to (H₂O)₁₃, by the means of about 16 searches of each. Without them, it's that of one molecule in the continuum, at 55.34 mol/L.", "properties": "Charges, spins and Wiberg's bond orders are of ωB97M-V's orbitals in SMD, in intrinsic atomic orbitals that are built on the free atoms' Hartree–Fock orbitals. The frontier levels are that calculation's too, where the lowest empty one is often a diffuse state, and the dipole is about the centre of mass.", "tests": "Of 464 species that were searched again with twice the starts, 13 came out over 14 kJ/mol lower with outer waters, which is 2.5 powers of ten in a constant, and 13 as much higher. The largest fall was 25 kJ/mol. Of 925 searches of outer waters on ions that had several, 1 ended over 25 kJ/mol above their middle one, or the lower of two. Such a stray is left out, but wouldn't be noticed in a complex with a ligand, which nearly always has only one. In 189 reactions with no outer waters, ωB97M-V/def2-QZVPPD was 2.9 kJ/mol from the main method on average (4.2% of their free energies' mean size). In 189 reactions with no outer waters, ωB97M-V by Psi4 was 0.9 kJ/mol from the main method on average (1.3% of their free energies' mean size).", "runs": "The runs below include those on rival forms, whose warnings needn't apply to the forms that are used."}, "results": [{"model": "with 12 outer waters", "equation": "[MoF(OH)₃(H₂O)₂] + HF ⇌ [MoF₂(OH)₂(H₂O)₂] + H₂O", "known_error": "We found too few measured constants of this sort to check it. As a rough guide, this is the check of our binding constants. Against 553 binding constants that were measured, or follow from measured constants, ωB97M-V's values with 12 outer waters were 2.5 powers of ten off on average (50% of their mean size), with a mean error of +1.8.", "scatter": "Independent searches of one solute's outer waters scatter by about 6 kJ/mol, which here is a standard deviation of about 1.5 in the value.", "log₁₀ K of exchange": {"ωB97M-V": 4.9, "PBE0-D3(BJ)": 3.5, "r²SCAN-D4": 3.1}, "agreement": "The 3 methods agree in sign, and span 1.8, or 37% of ωB97M-V's value. They share the structures and the model of the water, whose errors aren't in that spread."}, {"model": "with no outer waters", "equation": "[MoF(OH)₃(H₂O)₂] + HF ⇌ [MoF₂(OH)₂(H₂O)₂] + H₂O", "known_error": "We found too few measured constants of this sort to check it. As a rough guide, this is the check of our binding constants. Against 553 binding constants that were measured, or follow from measured constants, ωB97M-V's values with no outer waters were 9.3 powers of ten off on average (185% of their mean size), with a mean error of +9.3.", "log₁₀ K of exchange": {"ωB97M-V": 7.8, "PBE0-D3(BJ)": 7.3, "r²SCAN-D4": 7.9, "LC-ωPBE-D3(BJ)": 8.2}, "agreement": "The 4 methods agree in sign, and span 0.9, or 12% of ωB97M-V's value. They share the structures and the model of the water, whose errors aren't in that spread.", "in_another_continuum": {"ωB97M-V in C-PCM": 7.4}}], "free_energy's_parts_kJ_per_mol": {"ωB97M-V energy in a vacuum": -33.5, "ωB97M-V SMD solvation": -19.9, "B3LYP-D4 nuclear motion, with spin and symmetry": 8.8, "total with no outer waters": -44.6, "ωB97M-V change to the model with outer waters": 16.5, "total with 12 outer waters": -28.0}, "species": [{"species": "[MoF(OH)₃(H₂O)₂]", "spin": "triplet", "spins_tried": ["triplet", "singlet"], "ωB97M-V_⟨S²⟩": 2.008, "coordination_number": 6, "shape": "distorted octahedral", "opposite_each_other": ["F and H₂O", "H₂O and OH", "OH and OH"], "bonds_to_the_centre": [{"donor": "F", "B3LYP-D4_lengths_Å": [1.982], "ωB97M-V_bond_orders": [0.55]}, {"donor": "OH", "B3LYP-D4_lengths_Å": [1.92, 1.958, 1.959], "ωB97M-V_bond_orders": [0.84, 0.73, 0.74]}, {"donor": "H₂O", "B3LYP-D4_lengths_Å": [2.201, 2.319], "ωB97M-V_bond_orders": [0.29, 0.22]}], "ωB97M-V_charges_e": {"Mo": 1.74, "F": -0.65, "OH, on average": -0.47, "H₂O, on average": 0.16}, "ωB97M-V_spin_on_the_centre": 1.87, "most_positive_proton": {"on": "O", "ωB97M-V_charge_e": 0.442, "B3LYP-D4_bond_length_Å": 0.973}, "ωB97M-V_levels_eV": {"highest filled": -8.38, "lowest empty": 0.506}, "ωB97M-V_dipole_D": 14.96, "ωB97M-V_SMD_solvation_energy_kJ_per_mol": -191.6, "B3LYP-D4_zero_point_energy_kJ_per_mol": 239.3, "symmetry_number": 1, "searched": {"relaxations by the learned potential": 264, "constitutions ranked by DFT": 12, "forms that DFT began to relax": 14}, "other_forms": [{"form": "[MoF(OH)₃(H₂O)]", "spin": "triplet", "shape": "trigonal bipyramidal", "donors": {"F": 1, "OH": 3, "H₂O": 1}, "free_energy_above_it_with_no_outer_waters_kJ_per_mol": {"ωB97M-V": -5.3, "PBE0-D3(BJ)": -11.3, "r²SCAN-D4": -4.6, "LC-ωPBE-D3(BJ)": -8.7}}, {"form": "[MoOF(OH)(H₂O)₂]", "spin": "singlet", "shape": "square pyramidal", "donors": {"F": 1, "OH": 1, "O": 1, "H₂O": 2}, "free_energy_above_it_with_no_outer_waters_kJ_per_mol": {"ωB97M-V": 20.7, "PBE0-D3(BJ)": 35.1, "r²SCAN-D4": 53.4, "LC-ωPBE-D3(BJ)": 38.4}}], "forms_compared_with_outer_waters": {"about": "Each is from its own search, and as DFT left it. Their free energies are by ωB97M-V and the learned potential's vibrations, and are unsure by about 10 kJ/mol. ", "forms": [{"form": "[MoF(OH)₃(H₂O)₂]", "spin": "triplet", "shape": "octahedral", "donors": {"F": 1, "OH": 3, "H₂O": 2}, "free_energy_kJ_per_mol": 0}, {"form": "[MoF(OH)₃(H₂O)]", "spin": "triplet", "shape": "trigonal bipyramidal", "donors": {"F": 1, "OH": 3, "H₂O": 1}, "free_energy_kJ_per_mol": 19}]}, "its_clusters_with_outer_waters": [{"hydrogen_bonds_given_to_the_outer_waters": 6, "hydrogen_bonds_taken_from_them": 6, "ωB97M-V_charge_on_them_e": 0.04, "B3LYP-D4_bonds_to_the_centre_Å": {"F": [2.023], "OH": [1.908, 1.968, 1.975], "H₂O": [2.151, 2.306]}, "ωB97M-V_chemical_potential_less_that_with_no_outer_waters_kJ_per_mol": -14.5}]}, {"species": "HF", "spin": "singlet", "most_positive_proton": {"on": "F", "ωB97M-V_charge_e": 0.511, "B3LYP-D4_bond_length_Å": 0.936}, "ωB97M-V_most_negative_donor's_charge_e": -0.51, "ωB97M-V_levels_eV": {"highest filled": -14.327, "lowest empty": 2.126}, "ωB97M-V_dipole_D": 2.17, "ωB97M-V_SMD_solvation_energy_kJ_per_mol": -17.9, "B3LYP-D4_zero_point_energy_kJ_per_mol": 23.4, "symmetry_number": 1, "searched": {"relaxations by the learned potential": 88, "constitutions ranked by DFT": 1, "forms that DFT began to relax": 1}, "its_clusters_with_outer_waters": [{"hydrogen_bonds_given_to_the_outer_waters": 1, "hydrogen_bonds_taken_from_them": 2, "ωB97M-V_charge_on_them_e": 0.17, "ωB97M-V_chemical_potential_less_that_with_no_outer_waters_kJ_per_mol": -12.1}, {"hydrogen_bonds_given_to_the_outer_waters": 1, "hydrogen_bonds_taken_from_them": 1, "ωB97M-V_charge_on_them_e": 0.16, "ωB97M-V_chemical_potential_less_that_with_no_outer_waters_kJ_per_mol": -9.1}, {"hydrogen_bonds_given_to_the_outer_waters": 1, "hydrogen_bonds_taken_from_them": 2, "ωB97M-V_charge_on_them_e": 0.17, "ωB97M-V_chemical_potential_less_that_with_no_outer_waters_kJ_per_mol": -8.6}]}, {"species": "[MoF₂(OH)₂(H₂O)₂]", "spin": "triplet", "spins_tried": ["triplet", "singlet"], "ωB97M-V_⟨S²⟩": 2.008, "coordination_number": 6, "shape": "distorted octahedral", "opposite_each_other": ["F and H₂O", "F and OH", "H₂O and OH"], "bonds_to_the_centre": [{"donor": "F", "B3LYP-D4_lengths_Å": [1.961, 1.978], "ωB97M-V_bond_orders": [0.56, 0.55]}, {"donor": "OH", "B3LYP-D4_lengths_Å": [1.906, 1.927], "ωB97M-V_bond_orders": [0.89, 0.82]}, {"donor": "H₂O", "B3LYP-D4_lengths_Å": [2.194, 2.291], "ωB97M-V_bond_orders": [0.29, 0.23]}], "ωB97M-V_charges_e": {"Mo": 1.77, "F, on average": -0.63, "OH, on average": -0.42, "H₂O, on average": 0.16}, "ωB97M-V_spin_on_the_centre": 1.84, "most_positive_proton": {"on": "O", "ωB97M-V_charge_e": 0.444, "B3LYP-D4_bond_length_Å": 0.973}, "ωB97M-V_levels_eV": {"highest filled": -8.467, "lowest empty": 0.223}, "ωB97M-V_dipole_D": 16.32, "ωB97M-V_SMD_solvation_energy_kJ_per_mol": -198.7, "B3LYP-D4_zero_point_energy_kJ_per_mol": 210.9, "symmetry_number": 0.5, "searched": {"relaxations by the learned potential": 264, "constitutions ranked by DFT": 21, "forms that DFT began to relax": 13}, "other_forms": [{"form": "[MoF₂(OH)₂(H₂O)]", "spin": "triplet", "shape": "trigonal bipyramidal", "donors": {"F": 2, "H₂O": 1, "OH": 2}, "free_energy_above_it_with_no_outer_waters_kJ_per_mol": {"ωB97M-V": 7.7, "PBE0-D3(BJ)": 1.1, "r²SCAN-D4": 7.9, "LC-ωPBE-D3(BJ)": 4.1}}, {"form": "[MoOF₂(H₂O)₃]", "spin": "singlet", "shape": "octahedral", "donors": {"F": 2, "O": 1, "H₂O": 3}, "free_energy_above_it_with_no_outer_waters_kJ_per_mol": {"ωB97M-V": 28.5, "PBE0-D3(BJ)": 50.0, "r²SCAN-D4": 63.8, "LC-ωPBE-D3(BJ)": 49.6}}], "B3LYP-D4_harmonic_wavenumbers_cm⁻¹": "93 102 142 149 153 162 189 201 211 232 247 293 364 395 409 443 462 506 521 590 606 651 689 793 933 1567 1602 3726 3729 3743 3746 3797 3822", "B3LYP-D4_atoms_Å": "Mo 0.000 0.000 0.000; F 0.292 1.718 0.900; F -1.402 -0.547 1.284; O -1.356 0.485 -1.249; O 1.553 -0.434 1.627; O 0.404 -1.838 -0.415; O 1.536 0.672 -1.416; H -1.048 0.856 -2.095; H 2.079 0.331 1.917; H 2.189 -1.143 1.434; H 1.078 -2.011 -1.094; H 2.032 -0.007 -1.905; H 2.199 1.301 -1.081", "its_clusters_with_outer_waters": [{"hydrogen_bonds_given_to_the_outer_waters": 5, "hydrogen_bonds_taken_from_them": 4, "ωB97M-V_charge_on_them_e": 0.22, "B3LYP-D4_bonds_to_the_centre_Å": {"F": [1.993, 1.995], "OH": [1.914, 1.933], "H₂O": [2.169, 2.216]}, "ωB97M-V_chemical_potential_less_that_with_no_outer_waters_kJ_per_mol": -17.0}], "the_first_cluster's_B3LYP-D4_atoms_Å": "Mo 0.000 0.000 0.000; F 1.356 1.443 -0.245; F -0.627 0.877 1.677; O -1.370 0.922 -0.968; O 1.765 -0.830 1.052; O -0.874 -1.628 0.566; O 0.688 -1.005 -1.794; H -1.303 0.871 -1.955; H 2.625 -0.658 0.573; H 1.720 -1.815 1.174; H -0.770 -2.424 0.020; H 0.800 -1.994 -1.702; H 1.541 -0.669 -2.185; O 1.448 2.291 -2.851; H 1.374 2.147 -1.883; H 0.641 1.864 -3.214; O -2.461 0.540 -5.776; H -1.996 0.449 -6.623; H -3.051 -0.230 -5.740; O 2.947 0.038 -2.810; H 2.536 0.927 -2.979; H 3.283 -0.281 -3.661; O -3.916 1.095 -0.024; H -4.507 1.206 -0.783; H -3.002 1.105 -0.407; O 1.668 -3.528 1.204; H 0.846 -3.958 1.568; H 2.420 -3.992 1.602; O -1.455 -4.851 -0.697; H -0.651 -4.463 -1.102; H -2.202 -4.255 -0.949; O 4.037 -0.361 -0.301; H 4.629 -1.129 -0.320; H 3.751 -0.233 -1.236; O 0.983 -3.625 -1.429; H 1.610 -4.071 -2.018; H 1.373 -3.672 -0.520; O -0.698 -4.620 1.910; H -1.049 -4.748 0.990; H -0.662 -5.508 2.297; O -0.757 0.714 -3.628; H -1.355 0.611 -4.406; H -0.357 -0.157 -3.460; O -3.619 -3.233 -1.317; H -3.684 -2.587 -0.566; H -3.434 -2.690 -2.098; O -3.614 -1.544 0.835; H -2.629 -1.552 0.867; H -3.828 -0.626 0.548"}], "run_times": ["a search by a learned potential (OrbMol-v2, with a cheap continuum), with single points and forces by B3LYP-D4 in C-PCM water in PySCF, 4 runs (14 to 16 atoms): 120 to 315 s each on 8 vCPUs (AMD EPYC, Intel Xeon).", "relaxation of the likeliest forms by B3LYP-D4 in C-PCM water, in PySCF, 4 runs (13 to 16 atoms): 226 to 463 s each on 8 vCPUs (AMD EPYC, Intel Xeon).", "a search by a learned potential (OrbMol-v2, with a cheap continuum), with single points by B3LYP-D4 in C-PCM water in PySCF, 2 runs (2 to 3 atoms): 18 to 21 s each on 8 vCPUs (AMD EPYC).", "relaxation of the likeliest forms by B3LYP-D4 in C-PCM water, in PySCF, 2 runs (2 to 3 atoms): 16 to 17 s each on 4 vCPUs (AMD EPYC).", "vibrations by B3LYP-D4 in C-PCM water, in PySCF, 5 runs (2 to 11 atoms): 5 to 298 s each on 4 vCPUs (AMD EPYC, Intel Xeon).", "def2-TZVPD single points in PySCF, in four functionals in SMD water, and in ωB97M-V also in C-PCM and a vacuum, 15 runs (2 to 14 atoms): 9 to 454 s each on 4 vCPUs (AMD EPYC, Intel Xeon).", "vibrations by B3LYP-D4 in C-PCM water, in PySCF, 3 runs (13 to 14 atoms): 161 to 394 s each on 16 vCPUs (AMD EPYC, Intel Xeon).", "a search of outer waters by a learned potential (OrbMol-v2, with a cheap continuum), 6 runs (38 to 50 atoms): 374 to 906 s each on 32 vCPUs (AMD EPYC, Intel Xeon).", "relaxation with outer waters by B3LYP-D4 in C-PCM water, in PySCF, 9 runs (38 to 50 atoms): 313 to 1,391 s each on 16 vCPUs (AMD EPYC, Intel Xeon).", "a search of outer waters by a learned potential (OrbMol-v2, with a cheap continuum), with a closed-shell stand-in for the centre, 3 runs (47 to 50 atoms): 957 to 1,470 s each on 32 vCPUs (AMD EPYC).", "def2-TZVPD single points in PySCF, in three functionals in SMD water, 3 runs (47 to 50 atoms): 916 to 1,677 s each on 16 vCPUs (AMD EPYC, Intel Xeon).", "vibrations with outer waters by B3LYP-D4 in C-PCM water, in PySCF, 9 runs (38 to 50 atoms): 856 to 1,801 s each on 32 vCPUs (AMD EPYC, Intel Xeon).", "def2-TZVPD single points in PySCF, in three functionals in SMD water, 3 runs (38 atoms): 551 to 857 s each on 8 vCPUs (AMD EPYC, Intel Xeon)."]}